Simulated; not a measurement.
{"formula": "ScAu2Zn", "space_group": "P4/mmm", "property": "Bader charges", "method": {"name": "r²SCAN, with Bader's analysis of the density", "program": "our DFT code", "known_error": "In our tests on over 100 crystals, our DFT code's and VASP's mean charges of an element differed by 0.01 e in the median, and by about 0.3 e at most, in perchlorates, where our DFT code's match a calculation with all the electrons."}, "notes": ["A Bader charge is not an oxidation state: in a salt it's usually smaller, and in an alloy it also counts how the atoms share the space.", "Our own script averages the atoms' charges, and gives any maximum of the density on a bond between two like atoms of a non-metal or metalloid to those atoms.", "Electrons between the atoms, as in an electride, count as an atom's unless the density has a maximum there.", "The values leave out spin–orbit coupling."], "caution": "The crystal's structure or ground state is in some doubt; see the notes after the results.", "values": {"mean_charges_e": {"Sc": 1.66, "Au": -1.08, "Zn": 0.5}, "mean_basin_volumes_Å3": {"Sc": 10.6, "Au": 23.4, "Zn": 12.3}}, "structure": {"cell": {"a": 3.233, "c": 6.673}, "sites": [["Sc", "1a", 0, 0, 0], ["Au", "2h", 0.5, 0.5, 0.2668], ["Zn", "1b", 0, 0, 0.5]], "relaxed_in": "r²SCAN", "starting_structure": "a calculated one from the Alexandria database"}, "ground_state": {"method": "r²SCAN", "program": "our DFT code", "energy_above_hull_meV_per_atom": 77, "magnetic_order": "none"}, "notes_on_the_results": {"notes": ["The remaining notes are on the crystal's structure and ground state.", "Another structure of this formula, one from the Materials Project in space group Fm-3m, lies 47 meV per atom below the crystal."]}, "run_times": {"this_property": ["Our DFT code, r²SCAN single point with Bader charges (4 atoms, 2,800 k-points): 43 s on 4 vCPUs (Intel Xeon)."]}}